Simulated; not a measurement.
{"formula": "NiF2", "space_group": "P4_2/mnm", "property": "relaxed structure and ground state", "method": {"name": "AM05", "program": "VASP 6.6.1", "in_general": "The crystal is relaxed with density functional theory in VASP, a plane-wave PAW code, using AM05, a GGA functional, with spin. DFT starts from a learned potential's guess (PET-MAD or PET-OMat) where that lies near the starting structure, and from the starting structure too where the guess goes far. A few collinear magnetic orders are tried wherever a moment survives, and the relaxation keeps the starting symmetry unless such an order lowers it. All this is at 0 K, for perfectly ordered crystals, without zero-point energy, spin–orbit coupling, a Hubbard U or long-range dispersion forces. VASP gives the energies, forces and stresses, and our own optimiser moves the atoms and the cell, with the stress corrected for the finite cutoff."}, "structure": {"cell": {"a": 4.654, "c": 3.045}, "sites": [["Ni", "2a", 0, 0, 0], ["F", "4f", 0.3029, 0.3029, 0]], "relaxed_in": "AM05", "starting_structure": "a measured one from the Crystallography Open Database", "before_relaxation": {"space_group": "P4_2/mnm", "cell": {"a": 4.65, "c": 3.084}, "sites": [["Ni", "2a", 0, 0, 0], ["F", "4f", 0.3036, 0.3036, 0]]}}, "values": {"volume_Å3_per_atom": 10.99, "density_g_per_cm3": 4.87, "band_gap_eV": 0.86, "least_direct_gap_eV": 0.91, "magnetic_order": "antiferromagnetic", "net_spin_moment_μB_per_formula_unit": 0.0, "largest_atomic_spin_moment_μB": 1.54}, "measured": ["Measured at an unlisted temperature: a = 4.650 Å and c = 3.084 Å (Costa et al., Acta Crystallographica B, 1993; COD 2100985). The relaxed volume is 1.1% smaller. In the measured cell, the relaxed fractional coordinates put every atom within 0.01 Å of its measured place."], "notes_on_the_results": {"notes": ["Relaxed NiF₂: space group P4_2/mnm, 6 atoms in the primitive cell, 10.99 Å³ per atom, 4.87 g/cm³", "Neighbours: Ni has 6 F (2 at 1.99 and 4 at 2.00 Å) [NiF₆ octahedron, angles 81 to 99°]. F has 3 Ni (1 at 1.99 and 2 at 2.00 Å). The shortest Ni–Ni distance is 3.04 Å.", "Elemental F couldn't be calculated in AM05, so there is no formation energy.", "Magnetism: antiferromagnetic, with no net moment. Spins are parallel out to 3.04 Å, and opposed in all of the Ni–Ni pairs at 3.63 Å and in none at 4.65 Å. The spins form alternating (100) layers, 2.3 Å apart. The moments within atomic spheres, whose radii are about 0.4 of each atom's shortest bond and so grow with it, are Ni ±1.54, F ±0.05 μB.", "This is the lowest state found from ten collinear starts. On the structure relaxed from parallel spins, rougher runs with fewer k-points give the states these energies in meV per Ni, by the share of Ni–Ni pairs that are opposed: this order (none at 3.08 Å, all at 3.63 Å and none at 4.65 Å), −73; half at 3.08 Å, 3/4 at 3.63 Å and none at 4.65 Å, −61; all at 3.08 Å, half at 3.63 Å and half at 4.65 Å, −53; all at 3.08 Å, half at 3.63 Å and all at 4.65 Å, −50; parallel, 0. With each relaxed and with the full k-points, this state lies 75 meV per Ni below parallel spins. The list leaves out further states, from −47 up.", "Band gap (AM05): 0.86 eV, indirect, from Γ to M. The least direct gap is 0.91 eV, at M."]}, "run_times": {"this_calculation": ["VASP, AM05 single point, 12 runs: from 14 s (6 atoms, 72 k-points, spin-polarised, light settings) to 77 s (12 atoms, 64 k-points, spin-polarised, light settings) on 16 vCPUs, summing to 7.9 min.", "VASP, AM05 single point, 2 runs (24 atoms, 32 k-points, spin-polarised, light settings): 2.8 to 2.9 min each on 32 vCPUs (AMD EPYC).", "The learned potential PET-OMat, finite-difference Hessian to precondition DFT's relaxation, 4 runs: from 8 s to 10 s (both of those: 6 atoms) on 4 vCPUs, summing to 35 s.", "VASP, AM05 relaxation, 4 runs (spin-polarised, 3 steps): from 73 s (6 atoms, 144 k-points) to 2.6 min (12 atoms, 72 k-points) on 16 vCPUs (AMD EPYC), summing to 6.7 min.", "VASP, AM05 single point with band energies (6 atoms, 300 k-points, bands at 276 k-points, spin-polarised): 85 s on 16 vCPUs (AMD EPYC).", "Together these used 7.3 vCPU-hours."]}}